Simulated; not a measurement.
{"formula": "Na2BeB2O5", "space_group": "C2/c", "property": "point defect", "of": {"defect": "V on Na's site"}, "method": {"name": "r²SCAN supercell at one k-point, searched from several starting structures in PBEsol, relaxed in VASP, given its energies by single points in our DFT code, corrected for its size, and set against HSE06's band edges", "program": "VASP 6.6.1 for the supercells' structures, with our DFT code for their energies, our DFT code for the band edges and the permittivity, and pydefect 0.10.1 for the correction", "known_error": "Twenty-nine levels of Ti to Cu, nearly all in tetrahedral semiconductors, were 0.2 eV from measured ones on average, but both in gaps of over 3.5 eV were 0.8 too high; formation energies were 0.5 eV off for Schottky and Frenkel pairs, nearly all in halides, and a like calculation of neutral oxygen vacancies was 0.8 eV off. All those tests but the oxygen vacancies' had VASP's energies for the supercells, and not our DFT code's. The cells weren't relaxed again in our DFT code, which would usually change the energies only slightly. A capture's relaxation and emission peak are more sensitive to that."}, "notes": ["Charges from +4 to −2 were calculated, in a supercell of 80 atoms whose images lie 9.7 Å apart. There, at one mean-value k-point, away from Γ, VASP relaxed 42 defect structures with PBEsol, and then, with r²SCAN, the best at each charge that the defect held. A relaxation stops, often at its first step in the second functional, once it is predicted to gain under 4 meV more in the first or 8 meV in the second, and that gain is counted. One that runs out of steps may have up to 50 meV left. The size correction (after Kumagai and Oba) uses a static permittivity of 4.6 to 6.1 by axis.", "The remaining notes are on the crystal's structure and ground state.", "The gap in r²SCAN is typically 20 to 30% too narrow, by our tests."], "values": {"host_band_gap_eV": 6.76, "stable_charges": [3, 2, 1, 0, -2], "transition_levels": [{"charges": "+3/+2", "above_valence_band_eV": 0.47, "below_conduction_band_eV": 6.29}, {"charges": "+2/+1", "above_valence_band_eV": 2.54, "below_conduction_band_eV": 4.22}, {"charges": "+1/0", "above_valence_band_eV": 5.92, "below_conduction_band_eV": 0.84}, {"charges": "0/-2", "above_valence_band_eV": 6.12, "below_conduction_band_eV": 0.64}], "formation_energy_with_fermi_level_at_valence_band_top_eV": {"+4": null, "+3": -5.42, "+2": -4.96, "+1": -2.42, "0": 3.5, "-1": 9.89, "-2": 15.74}, "formation_energy_with_fermi_level_in_mid_gap_eV": 0.96, "growth_for_these_energies": {"favours_the_defect": "most", "chemical_potentials_from_elements_at_0_K_eV": {"V": -0.93, "Na": -1.25}, "in_equilibrium_with": ["solid BeO from the Materials Project", "solid VB from the Materials Project", "solid Na₃B₇O₁₂ from the Materials Project", "solid V₃BO₆ from the Materials Project"]}, "unpaired_electrons": {"+3": 1, "+2": 2, "+1": 3, "0": null, "-2": 4}, "capture_of_a_carrier": {"charge_before": 2, "captures": "electron", "zero_phonon_line_eV": 4.22, "relaxation_energy_eV": null, "mean_phonon_energy_meV": null, "huang_rhys_factor": null, "classical_barrier_to_nonradiative_capture_eV": null, "emission_peak_if_radiative_eV": null, "emission_width_at_300_K_eV": null}}, "structure": {"cell": {"a": 5.782, "b": 8.143, "c": 8.868, "beta": 100.28}, "sites": [["Na", "8f", 0.0148, 0.1948, 0.0749], ["Be", "4e", 0, 0.7904, 0.25], ["B", "8f", 0.1652, 0.4928, 0.6768], ["O", "4e", 0, 0.4267, 0.25], ["O", "8f", 0.1559, 0.3277, 0.6588], ["O", "8f", 0.1697, 0.0888, 0.8722]], "relaxed_in": "r²SCAN", "starting_structure": "a measured one from the Crystallography Open Database"}, "ground_state": {"method": "r²SCAN", "program": "our DFT code", "energy_above_hull_meV_per_atom": 0, "magnetic_order": "none"}, "notes_on_the_results": {"notes": ["Aligned by the mean electrostatic potential, HSE06's valence-band top lies 0.84 eV below r²SCAN's, and its conduction-band bottom 0.29 eV above r²SCAN's, whose gap is 5.63 eV with the supercell's settings. Unless it is said below, a deep level stays put while those edges move, so its depth changes by that edge's shift.", "The formation energies and levels are from single points in our DFT code with r²SCAN, at the same k-point, on the structures that VASP relaxed: the perfect cell's and the defect's at charges of +4, +3, +2, +1, 0, −1 and −2. The elements' energies are our DFT code's too, as the chemical potentials are. The structures, the spins, the orbitals that decide which states count and the relaxation that follows a capture are VASP's. So are r²SCAN's own gap and band edges above, and the energy by which the perfect crystal traps a carrier, which therefore compares only roughly with the energies here.", "The level (0/−2) takes more than one electron at once (negative U), and there the charge −1 lies 0.27 eV higher.", "At a charge of +3, with one unpaired electron and 88% of the atoms' spin on one V, it has 7 O at 1.95 to 2.23 Å and 2 B at 2.48 to 2.63 Å, where Na had 7 O at 2.31 to 2.76 Å and 2 B at 2.80 Å, and 2 O atoms have moved 0.8 Å towards the defect's site. At a charge of +2, with two unpaired electrons and 96% of the atoms' spin on one V, it has 7 O at 2.12 to 2.35 Å and 2 B at 2.61 to 2.65 Å, where Na had 7 O at 2.31 to 2.76 Å and 2 B at 2.80 Å. At a charge of +1, with three unpaired electrons and 98% of the atoms' spin on one V, it has 6 O at 2.15 to 2.30 Å and 2 B at 2.54 to 2.99 Å, where Na had 7 O at 2.31 to 2.76 Å and 2 B at 2.80 Å (of which 1 O is now 2.98 Å away), and lies 0.3 Å off the site. At a charge of 0, with two unpaired electrons and 89% of the atoms' spin on one V, it has 6 O at 2.19 to 2.43 Å and 2 B at 2.34 to 2.56 Å, where Na had 7 O at 2.31 to 2.76 Å and 2 B at 2.80 Å (of which 1 B is now 3.08 Å away and 1 O is now 3.07 Å away), and lies 0.4 Å off the site. At a charge of −2, with four unpaired electrons and 95% of the atoms' spin on one V, it has 4 O at 2.13 to 2.23 Å and 1 B at 2.48 Å, where Na had 7 O at 2.31 to 2.76 Å and 2 B at 2.80 Å (of which 1 B is now 3.55 Å away and 3 O are now 3.29 to 3.54 Å away), and lies 0.8 Å off the site, and 2 B atoms have moved 0.7 to 0.8 Å off their sites.", "At a charge of +2 the defect can capture an electron from the conduction-band bottom, which frees 4.22 eV. The energy that the atoms then give to phonons is too sensitive to the small forces that were left on the initial structure, so it isn't given, and nor is what follows from it. Any error in HSE06's gap passes into these energies. Transitions within V's own d or f shells weren't calculated. The electron is taken from its band's edge, though by this method it first traps itself in this crystal, by 0.39 eV, which would lower the zero-phonon line by as much.", "At a charge of +4 at least one starting structure didn't settle, or rearranged the whole cell, and is left out. Where V has a partly filled d or f shell, its levels are less sure, since r²SCAN misplaces such a shell. The spin isn't settled, since with four unpaired electrons the charge of 0 lies only about 0.09 eV higher than with two.", "O₂ is taken as no richer than at 1000 K and 1 bar, and all else is at 0 K. With the Fermi level near enough to the valence-band top its energy is below zero, so it would form until it had pushed the Fermi level back.", "At a charge of +4, where it isn't stable, the last carriers may be the band's own, which only so small a cell holds near the defect. The size correction reaches 5.7 eV, so the energy at a charge of +4, +3 and +2 is less sure. The level (+3/+2) lies inside r²SCAN's own valence band, and would leave the gap if it moved with that edge to HSE06's. By this method, the last hole at a charge of +3 is bound hardly more deeply, if at all, than one that traps itself in the perfect crystal, which gains 1.08 eV with its self-interaction avoided. So it may belong or pass to the host, and that charge may not be stable. Only the nearest neighbours are listed, so longer bonds may be left out. HSE06 often makes so wide a gap too narrow, by a few tenths of an eV or, in the widest, by over 2 eV, so levels may lie further from one edge or both than is given, and one just inside the true gap may be missed. The edges' error also passes into the formation energies of charged states, and of those with a shallow or localised carrier.", "At one or more charges, the potentials at the distant atoms, on which the correction for the supercell's size is aligned, disagree among themselves. So that correction is unusually uncertain there, and the values that it's likeliest to spoil aren't given."]}, "run_times": {"this_property": ["Our DFT code, r²SCAN single point (20 atoms, 42 k-points): 16 s on 4 vCPUs (Intel Xeon).", "Our DFT code, HSE06 single point with band energies (20 atoms, 30 k-points, bands at 2 k-points): 78 s on 16 vCPUs (Intel Xeon).", "Our DFT code, r²SCAN single point with band energies (20 atoms, 108 k-points, bands at 4 k-points): 22 s on 4 vCPUs (Intel Xeon).", "Our DFT code, r²SCAN DFPT Γ-point phonons, permittivity and Born charges with their ground state (20 atoms, 42 k-points, further k-points of its own for the field's response): 41 s on 16 vCPUs (Intel Xeon).", "pydefect, finite-size charge corrections, 41 runs: 1 to 4 s each on 4 vCPUs, summing to 99 s.", "Our DFT code, r²SCAN single point, 8 runs (80 atoms, 1 k-point): from 20 s to 1.8 min (spin-polarised, charged cell) on 4 vCPUs (Intel Xeon), summing to 8.0 min.", "Its runs, timed or not, include those on the perfect crystal, and any on an element, but not those behind its hull of competing phases."]}}